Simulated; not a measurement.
{"formula": "Nb4AuC2As", "space_group": "P-6m2", "property": "Mössbauer parameters", "of": {"nucleus": "197Au"}, "method": {"name": "r²SCAN", "program": "dft", "known_error": "Those of linear gold(I) were 11 to 38% too small, and those of square-planar gold(III) up to 1.9 mm/s off, most of all where the measured one is near zero."}, "notes": ["Spin–orbit coupling is left out, which can move the gradients at and beside Au. In our tests it moved some heavy elements' by next to nothing, and Bi's in Bi₂Se₃ by over half.", "The line was fitted to shifts from −1.47 to +2.45 mm/s, so one outside that range may be further off."], "structure": {"cell": {"a": 3.276, "c": 12.66}, "sites": [["Nb", "2g", 0, 0, 0.3534], ["Nb", "2h", "1/3", "2/3", 0.1728], ["Au", "1a", 0, 0, 0], ["C", "2i", "2/3", "1/3", 0.259], ["As", "1d", "1/3", "2/3", 0.5]], "relaxed_in": "r²SCAN", "starting_structure": "a calculated one from the Open Quantum Materials Database"}, "values": {"sites": {"Au": {"isomer_shift_mm_per_s": null, "quadrupole_splitting_mm_per_s": -3.47, "Vzz_1e21_V_per_m2": -32.7, "asymmetry": 0, "Vzz_axis": "along c"}}}, "ground_state": {"method": "r²SCAN", "program": "dft", "energy_above_hull_meV_per_atom": 16, "magnetic_order": "none"}, "notes_on_the_results": {"notes": ["The parameters are for atoms at rest. Velocities are for the γ ray of 77.3 keV. The splitting has the sign of eQVzz, for the ground level's tabulated quadrupole moment Q of +547 mb (Stone, IAEA, INDC(NDS)-0833, 2021).", "At Au the isomer shift comes out as +5.22 mm/s.", "By Löwdin's projections in the DFT code, Au's d orbitals hold 9.56 electrons, and dxy + dx²−y² − (dxz + dyz)/2 − dz² is +0.08, with z along the axis of Vzz. These counts move charge from anions to cations, so they compare only between sites with like neighbours, and to about 0.03 electron. A positive imbalance makes Vzz more positive, but uneven p orbitals, which aren't counted, often outweigh it.", "The isomer shift is against a source in Pt, from the density at the nucleus by a straight line that is fitted to the measured shifts of 12 sites. It misses those by nearly a fifth of their range, so the shift isn't given as a value."]}, "run_times": {"this_property": ["r²SCAN single point with electric field gradients (8 atoms, 4,375 k-points): 48 s on 4 vCPUs (Intel Xeon).", "r²SCAN single point with electric field gradients on a coarser k-mesh as a check (8 atoms, 1,805 k-points): 22 s on 4 vCPUs (Intel Xeon).", "r²SCAN single point (8 atoms, 900 k-points): 30 s on 4 vCPUs (AMD EPYC).", "Together these used 6.7 vCPU-minutes."]}}